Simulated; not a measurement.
{"material": "Ni2TaAl", "space_group": "Fm-3m (225)", "method": "Plane-wave PAW DFT in our DFT code, on a perfect, fully ordered crystal, which may really be disordered, or stable only at another pressure or temperature. The main method, r²SCAN, relaxed it at 0 K within its space group, and searched its primitive cell for a lower electronic or magnetic state. Its Fermi surface is in r²SCAN, PBEsol, LAK (the meta-GGA of Lebeda, Aschebrock and Kümmel), HSE06 and r²SCAN with spin–orbit coupling, all from that structure and any moments, with no further search. Spin–orbit coupling is left out unless it's named. The interpolated bands were cut into sheets at a row of energies, for a thermal mean at 295 K, and Chambers's formula was summed over the electrons' semiclassical orbits on them, without magnetic breakdown. Except in any section on phonons, the scattering isn't calculated. Every state is assumed to have either the same mean free path λ or the same relaxation time, whose size then cancels from the weak-field Hall coefficient.", "definitions": "The Hall tensor R is that of E = (R B) × J, and is negative for electrons. Its mean is a third of its trace. The Hall density is 1/|eR|, from that mean, and counts the carriers only for a single round pocket. ρλ is the resistivity times an equal path, and its mean is that of the mean conductivity. The Hall mobility is the size of the mean R over the mean resistivity, so in an anisotropic metal it mixes directions. It's left out where the anisotropy is extreme, or puts it above the mobility for every choice of axes. The ballistic conductance is per area of the named plane. x lies along a, y in the plane of a and b, and z at right angles to both.", "tests": "Our tests, as shares of a Hall tensor's largest component (or of 0.5e-10 m³/C, if that is more), for assumed scattering: in the main method, finer meshes and sheets moved about 4,000 metals' tensors at 0 K by a median 0.3%, about one in 100 by over 10%, and the worst by 56%. Our own sum over the triangles stands in for the orbits where the usual sheets failed, where ρλ differs over tenfold between directions, or where the tensors at 0 and 295 K lie very far apart. In PBEsol, VASP with BoltzTraP2 repeated 131 cells of up to 8 atoms within a median 2.5% for equal paths and 5% for equal times, though a tenth were over about 20% off, and the worst 73%. The finer settings moved the mean transverse magnetoresistance at 100 T nm by a median 0.3% of itself and up to 20%, where it's over 0.001%. HSE06's k-mesh is twice as coarse as the others', and neither it nor the phonons' meshes were tested.", "lab_check": "Our Hall coefficients missed their lab check, which was fixed beforehand for equal paths. In 15 nonmagnetic compounds at room temperature, two of them silicides and none an aluminide, the main method's differed from the measured ones by a median 59%, with one sign wrong, and 5 of 14 elements' signs were wrong too. For equal times the compounds' differed by 57%, with no sign wrong. With the phonons' own scattering they differed by 39%, with no sign wrong, in the 14 that gave a value. Most of the measurements are of films or were read off figures, and three doubtful ones were left out. Other studies of three of our worst misses, which we looked for only afterwards, differ from those used by up to tenfold and lie nearer to ours, so these figures may overstate our errors up to twofold.", "series": ["Crystals in Fm-3m with 1 Al, 2 Ni and 1 X in the primitive cell: Hall coefficients"], "doubts": ["Some of these results are doubtful; see the notes after them."], "with_the_phonons'_scattering": {"method": "The linearised Boltzmann equation was solved at 295 K, at each functional's own 0 K lattice and without spin–orbit coupling, with harmonic phonons and their couplings from density-functional perturbation theory. It leaves out thermal expansion, anharmonicity, defects and all other scattering. The mean free path is ρλ over the resistivity, averaged over three axes.", "by_method": {"RPBE": {"Hall_coefficient_1e-10_m3_C": 2.65, "resistivity_uohm_cm": 62.2, "mean_free_path_nm": 1.98, "Hall_mobility_cm2_V_s": 4.3, "cell_lengths_A": [6.029, 6.029, 6.029]}}, "no_result": {"r²SCAN": "Its harmonic phonons have imaginary modes, of up to 2.4i meV, beside which the scattering has no converged value.", "PBEsol": "Its harmonic phonons have imaginary modes, of up to 3.6i meV, beside which the scattering has no converged value."}, "the_resistivity's_lab_check": "This method missed its lab check. At room temperature the main method differed from the measured phonon-limited resistivities of 10 compounds by a factor of 1.6 on average (7 too low). Studies of one compound can differ by 70%. It differed from 16 less certain values, most of which include defects' resistance, by a factor of 1.9 on average (15 too low)."}, "Hall_coefficient_at_295_K_for_assumed_scattering_1e-10_m3_C": {"r²SCAN": {"equal_mean_free_paths": 2.8, "equal_relaxation_times": 1.35}, "PBEsol": {"equal_mean_free_paths": 2.77, "equal_relaxation_times": 1.37}, "LAK": {"equal_mean_free_paths": 2.85, "equal_relaxation_times": 1.43}, "HSE06": {"equal_mean_free_paths": 3.21, "equal_relaxation_times": 1.78}, "r²SCAN with spin–orbit coupling": {"equal_mean_free_paths": 2.79, "equal_relaxation_times": 1.31}}, "its_mean_for_equal_paths": {"sign": "All 5 methods with a value have it positive, though they share that assumption.", "range_across_methods_1e-10_m3_C": 0.44, "as_percent_of_their_mean_size": 15.0}, "from_that_mean": {"r²SCAN": {"sign": "as of holes", "Hall_density_1e22_per_cm3": 2.23, "Hall_density_per_atom": 0.292, "Hall_mobility_for_each_nm_of_path_cm2_V_s": 2.33}, "PBEsol": {"sign": "as of holes", "Hall_density_1e22_per_cm3": 2.25, "Hall_density_per_atom": 0.294, "Hall_mobility_for_each_nm_of_path_cm2_V_s": 2.31}, "LAK": {"sign": "as of holes", "Hall_density_1e22_per_cm3": 2.19, "Hall_density_per_atom": 0.286, "Hall_mobility_for_each_nm_of_path_cm2_V_s": 2.35}, "HSE06": {"sign": "as of holes", "Hall_density_1e22_per_cm3": 1.95, "Hall_density_per_atom": 0.255, "Hall_mobility_for_each_nm_of_path_cm2_V_s": 2.43}, "r²SCAN with spin–orbit coupling": {"sign": "as of holes", "Hall_density_1e22_per_cm3": 2.24, "Hall_density_per_atom": 0.293, "Hall_mobility_for_each_nm_of_path_cm2_V_s": 2.33}}, "by_band_in_r²SCAN_for_equal_paths": {"about": "The bands near the Fermi level, upwards in energy, but for those with next to no part. Two that a screw axis sticks together on a face of the zone count as one.", "bands": [{"percent_of_the_conductivity": 59.1, "part_of_the_mean_Hall_coefficient_1e-10_m3_C": 4.93}, {"percent_of_the_conductivity": 40.9, "part_of_the_mean_Hall_coefficient_1e-10_m3_C": -2.13}]}, "magnetoresistance": {"about": "The rise of the resistivity in a field, in % and to no finer than 0.001, for equal paths. It depends only on the field times the path. A mean is over fields and currents along x, y and z. These values have no lab check.", "transverse_mean": {"r²SCAN": {"100 T nm": 0.59, "1000 T nm": 34.0}, "PBEsol": {"100 T nm": 0.61, "1000 T nm": 35.0}, "LAK": {"100 T nm": 0.58, "1000 T nm": 34.0}, "HSE06": {"100 T nm": 0.66, "1000 T nm": 38.0}, "r²SCAN with spin–orbit coupling": {"100 T nm": 0.56, "1000 T nm": 34.0}}, "longitudinal_mean": {"r²SCAN": {"100 T nm": 0.23, "1000 T nm": 4.5}, "PBEsol": {"100 T nm": 0.25, "1000 T nm": 5.0}, "LAK": {"100 T nm": 0.22, "1000 T nm": 4.0}, "HSE06": {"100 T nm": 0.24, "1000 T nm": 4.3}, "r²SCAN with spin–orbit coupling": {"100 T nm": 0.19, "1000 T nm": 4.2}}}, "Fermi_surface": {"r²SCAN": {"rho_lambda_1e-16_ohm_m2": 12.0, "mean_speed_1e5_m_s": 4.32, "ballistic_conductance_1e15_S_m2": {"(001)": 0.586, "(110)": 0.621, "(111)": 0.653}}, "PBEsol": {"rho_lambda_1e-16_ohm_m2": 12.0, "mean_speed_1e5_m_s": 4.08, "ballistic_conductance_1e15_S_m2": {"(001)": 0.587, "(110)": 0.622, "(111)": 0.652}}, "LAK": {"rho_lambda_1e-16_ohm_m2": 12.1, "mean_speed_1e5_m_s": 4.32, "ballistic_conductance_1e15_S_m2": {"(001)": 0.58, "(110)": 0.614, "(111)": 0.646}}, "HSE06": {"rho_lambda_1e-16_ohm_m2": 13.2, "mean_speed_1e5_m_s": 5.74, "ballistic_conductance_1e15_S_m2": {"(001)": 0.53, "(110)": 0.565, "(111)": 0.593}}, "r²SCAN with spin–orbit coupling": {"rho_lambda_1e-16_ohm_m2": 12.0, "mean_speed_1e5_m_s": 4.27, "ballistic_conductance_1e15_S_m2": {"(001)": 0.587, "(110)": 0.622, "(111)": 0.654}}}, "at_0_K": {"Hall_coefficient_1e-10_m3_C": {"r²SCAN": {"equal_mean_free_paths": 2.84, "equal_relaxation_times": 1.42}}, "largest_change_of_a_component_with_finer_meshes_and_sheets_in_r²SCAN": {"equal_mean_free_paths": {"1e-10_m3_C": 0.003, "percent_of_the_largest_component": 0.1}, "equal_relaxation_times": {"1e-10_m3_C": 0.001, "percent_of_the_largest_component": 0.1}}}, "copper_calculated_likewise": {"Hall_coefficient_at_295_K_1e-10_m3_C": {"with_the_phonons'_scattering": {"r²SCAN": -0.399, "PBEsol": -0.389, "RPBE": -0.477}, "equal_mean_free_paths": {"r²SCAN": -0.357, "PBEsol": -0.358, "LAK": -0.35, "HSE06": -0.375}, "equal_relaxation_times": {"r²SCAN": -0.452, "PBEsol": -0.453, "LAK": -0.444, "HSE06": -0.472}}, "transverse_magnetoresistance_at_100_T_nm_percent": {"r²SCAN": 0.027, "PBEsol": 0.027, "LAK": 0.027, "HSE06": 0.028}}, "structure_in_r²SCAN": {"conventional_cell": {"lengths_A": [5.9359, 5.9359, 5.9359], "angles_deg": [90.0, 90.0, 90.0]}, "primitive_vectors_A": [[0.0, 2.968, 2.968], [2.968, 0.0, 2.968], [2.968, 2.968, 0.0]], "fractional_sites": [["Ta", 0.5, 0.5, 0.5], ["Al", 0.0, 0.0, 0.0], ["Ni", 0.25, 0.25, 0.25], ["Ni", 0.75, 0.75, 0.75]]}, "notes_on_the_results": {"doubts": ["In HSE06 the program warned of a possible lower state, with a gap or unpaired spins, though true metals can get that warning too. None was searched for.", "Its lattice has imaginary harmonic phonons at 295 K in r²SCAN and PBEsol, of up to 3.6i meV. Whether the real crystal keeps this structure wasn't calculated."]}, "run_times": ["r²SCAN relaxation of the crystal, with a search for lower electronic states, in our DFT code (4 atoms): 45 s on 32 vCPUs (AMD EPYC).", "r²SCAN Fermi sheets at 295 K, with their orbits in a magnetic field, in our DFT code (4 atoms): 72 s on 16 vCPUs (AMD EPYC).", "r²SCAN Fermi sheets at 0 K, with their orbits in a magnetic field, in our DFT code, 2 runs (4 atoms): 11 to 29 s each on 16 vCPUs (AMD EPYC, AMD EPYC 9755).", "PBEsol Fermi sheets at 295 K, with their orbits in a magnetic field, in our DFT code (4 atoms): 81 s on 16 vCPUs (AMD EPYC).", "LAK Fermi sheets at 295 K, with their orbits in a magnetic field, in our DFT code (4 atoms): 45 s on 16 vCPUs (AMD EPYC 9R45).", "HSE06 Fermi sheets at 295 K, with their orbits in a magnetic field, in our DFT code (4 atoms): 85 s on 16 vCPUs (Intel Xeon).", "r²SCAN with spin–orbit coupling Fermi sheets at 295 K, with their orbits in a magnetic field, in our DFT code (4 atoms): 39 s on 16 vCPUs (AMD EPYC).", "r²SCAN phonons and their Hall coefficient, in our DFT code (4 atoms): 536 s on 32 vCPUs (AMD EPYC 9755).", "PBEsol relaxation of the crystal, with a search for lower electronic states, in our DFT code (4 atoms): 27 s on 32 vCPUs (AMD EPYC).", "PBEsol phonons and their Hall coefficient, in our DFT code (4 atoms): 403 s on 32 vCPUs (AMD EPYC).", "RPBE relaxation of the crystal, with a search for lower electronic states, in our DFT code (4 atoms): 29 s on 32 vCPUs (AMD EPYC).", "RPBE phonons and their Hall coefficient, in our DFT code (4 atoms): 675 s on 32 vCPUs (AMD EPYC)."]}